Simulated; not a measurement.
{"formula": "Ag2MgSiS4", "space_group": "I-4", "property": "band gap", "method": {"name": "HSE06, without phonons or spin–orbit coupling, but for the values that name the coupling", "program": "dft", "known_error": "In our tests on 80 compounds of Cu or Ag, HSE06 missed the measured gap by 0.35 eV on average, and was usually too narrow."}, "notes": ["HSE06's band edges were sought on its k-mesh, at points where the ground state's bands lie at or near their edges, and where its own levels pointed to a narrower gap. So a place that symmetry doesn't fix is usually taken from those bands, and is only rough.", "Coordinates of k are in the reciprocal axes of the conventional cell."], "structure": {"cell": {"a": 5.713, "c": 10.619}, "sites": [["Ag", "2a", 0, 0, 0], ["Ag", "2c", 0, 0.5, 0.25], ["Mg", "2b", 0, 0, 0.5], ["Si", "2d", 0, 0.5, 0.75], ["S", "8g", 0.2089, 0.276, 0.6348]], "relaxed_in": "r²SCAN", "starting_structure": "a calculated one from the Alexandria database"}, "values": {"band_gap_eV": 2.93, "gap_type": "indirect", "valence_top_at": "near k = (0.54, 0.04, 0)", "conduction_bottom_at": "Γ", "least_direct_gap_eV": 3.18, "least_direct_gap_at": "Γ", "band_gap_with_spin_orbit_eV": 2.91}, "ground_state": {"method": "r²SCAN", "program": "dft", "energy_above_hull_meV_per_atom": 6, "band_gap_eV": 2.26, "magnetic_order": "none"}, "notes_on_the_results": {"notes": ["The gap with spin–orbit coupling is HSE06's, less the 0.02 eV that the coupling takes from the gap in r²SCAN on this structure."]}, "run_times": {"this_property": ["HSE06 single point with band energies (8 atoms, 4×4×4 k-mesh, bands at 1 k-point): 20 s on 16 vCPUs (AMD EPYC).", "r²SCAN+SOC single point with band energies (8 atoms, 4×4×4 k-mesh, with a search for the band edges): 49 s on 16 vCPUs (AMD EPYC).", "Together these used 18 vCPU-minutes.", "Of these, the runs added for a study of the band edges with spin–orbit coupling used 13 vCPU-minutes."]}}